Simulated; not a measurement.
{"formula": "Zr2BrCl5", "space_group": "Amm2", "property": "relaxed structure and formation energy", "method": {"name": "r²SCAN+rVV10", "program": "dft", "known_error": "On crystals of molecules or chains in our tests, it missed measured formation enthalpies by 0.07 eV per atom and volumes by 3% on average. Its competing phases and elements may have used any of our builds. Put on one zero, their energies agreed within 0.13 meV per atom in nine of ten, but about one magnetic run in fifty ended in another state."}, "notes": ["A learned potential took the relaxation's first steps, and DFT finished it. No distortion of lower symmetry was looked for, except any that an order of spins or orbitals brings, so the crystal may be unstable against one.", "The hull is built from a list of measured and predicted phases of these elements, in the same method. Most of those were relaxed by a learned potential and then loosely by DFT, which in a few left the potential's cell as it was.", "In our tests the cohesive energies of 22 transition metals missed by 0.4 eV per atom on average, and a compound carries its elements' errors in proportion.", "A label such as Cl1 counts that element's sites, in the structure's order.", "The formation energy is relative to ω-Zr (lower in r²SCAN+rVV10 than its usual form), solid Br₂ and Cl₂ molecules.", "Our list of phases has no other structure of this formula, so none was compared."], "caution": "Some of these results are doubtful; see the notes after them.", "structure": {"cell": {"a": 6.1, "b": 10.992, "c": 6.489}, "sites": [["Zr", "4c", 0.2622, 0, 0], ["Br", "2a", 0, 0, 0.3365], ["Cl", "2b", 0.5, 0, 0.6799], ["Cl", "4d", 0, 0.1583, 0.8453], ["Cl", "4e", 0.5, 0.1642, 0.1555]], "relaxed_in": "r²SCAN+rVV10", "before_relaxation": {"source": "a calculated one from the Open Quantum Materials Database", "space_group": "Amm2", "cell": {"a": 6.105, "b": 11.309, "c": 6.599}, "sites": [["Zr", "4c", 0.2569, 0, 0], ["Br", "2a", 0, 0, 0.3346], ["Cl", "2b", 0.5, 0, 0.6853], ["Cl", "4d", 0, 0.1559, 0.845], ["Cl", "4e", 0.5, 0.1593, 0.1543]]}}, "values": {"formation_energy_eV_per_atom": -2.021, "energy_above_hull_meV_per_atom": 13, "cohesive_energy_eV_per_atom": 4.52, "band_gap_eV": 0.46, "gap_is_direct": false, "least_direct_gap_eV": 0.59, "density_g_per_cm3": 3.36, "volume_Å3_per_atom": 27.19, "magnetic_order": "none", "list_of_orders": [{"order": "spins opposed in all of the Zr–Zr pairs at 3.01 Å and half at 6.39 Å (0.2 μB on Zr)", "energy_meV_per_magnetic_atom": -8.4}, {"order": "spins opposed in all of the Zr–Zr pairs at 3.01 Å and all at 6.39 Å (0.2 μB on Zr)", "energy_meV_per_magnetic_atom": -8.4}, {"order": "spins opposed in all of the Zr–Zr pairs at 3.01 Å and none at 6.39 Å (0.2 μB on Zr)", "energy_meV_per_magnetic_atom": -8.3}, {"order": "parallel spins", "energy_meV_per_magnetic_atom": 0}], "dimensions_of_bonding": 1, "is_polar": true, "nearest_neighbours_Å": {"Zr–Cl": 2.53, "Zr–Br": 2.71}, "neighbours": {"Zr": "5 Cl (3 at 2.53 and 2 at 2.57 Å), 1 Br at 2.71 Å and 2 Zr at 2.90 and 3.20 Å [ZrCl₅Br octahedron, angles 85 to 92°]", "Br": "2 Zr at 2.71 Å (72° apart)", "Cl1": "2 Zr at 2.53 Å (70° apart)", "Cl2": "2 Zr at 2.57 Å (77° apart)", "Cl3": "2 Zr at 2.53 Å (70° apart)"}, "lowest_mixture_of_other_formulas": [{"formula": "Zr3BrCl7", "space_group": "P3m1", "share_of_atoms": 0.625, "formation_energy_eV_per_atom": -2.043, "structure_is_from": "Alexandria"}, {"formula": "ZrCl4", "space_group": "P2/c", "share_of_atoms": 0.284, "formation_energy_eV_per_atom": -2.161, "structure_is_from": "the Materials Project"}, {"formula": "ZrBr3", "space_group": "Pmmn", "share_of_atoms": 0.091, "formation_energy_eV_per_atom": -1.587}], "energy_above_that_mixture_meV_per_atom": 13}, "notes_on_the_results": {"notes": ["With a gap as narrow as this crystal's, r²SCAN+rVV10 can put the wrong valley lowest, as it does in Ge.", "Through its 1 Br and 5 Cl, Zr shares faces with 2 Zr.", "The strongest bonds, judged by their lengths, form chains, and the shortest contact between those is Cl–Cl at 3.69 Å.", "This is the lowest state found from 13 collinear starts. The list's distances and energies, per Zr, are from rougher runs with fewer k-points, on the structure relaxed from parallel spins. With the two compared states relaxed and with the full k-points, this state lies 15.5 meV per Zr below parallel spins. The list leaves out the state without moments, which lies at +12.1. In the list, the state at 0 is a metal.", "The band gap is indirect, from the zone-boundary point k = (0.5, 0.5, 0.5) to the zone-boundary point k = (0, 0.5, 0.5). The least direct gap lies at the zone-boundary point k = (0.5, 0.5, 0.5). Here k is in the reciprocal axes of the conventional cell.", "In r²SCAN+rVV10, a gap as narrow as this crystal's is often half the real one, or less."]}, "run_times": {"relaxation_and_ground_state": ["The learned potential PET-MAD, first guess at the structure, which DFT may not use (8 atoms): 14 s on 4 vCPUs (Intel Xeon).", "r²SCAN+rVV10 single point, 9 runs (8 atoms): from 8 s to 18 s (both of those: 96 k-points, spin-polarised, light settings) on 4 vCPUs, summing to 1.8 min.", "r²SCAN+rVV10 single point, 10 runs (16 atoms, spin-polarised, light settings): from 7 s (48 k-points) to 15 s (64 k-points) on 16 vCPUs (Intel Xeon), summing to 99 s.", "r²SCAN+rVV10 relaxation, 4 runs (8 atoms, spin-polarised): from 16 s (384 k-points, 3 steps) to 32 s (180 k-points, 11 steps) on 16 vCPUs, summing to 99 s.", "r²SCAN+rVV10 single point with band energies (8 atoms, 5×5×5 k-mesh, bands at 109 k-points): 11 s on 16 vCPUs (AMD EPYC).", "r²SCAN+rVV10 single point with band energies (8 atoms, 5×5×5 k-mesh, bands at 24 k-points): 10 s on 4 vCPUs (AMD EPYC).", "Together these used 65 vCPU-minutes."]}}